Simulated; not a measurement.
{"formula": "InAl4Se7", "space_group": "Pmn2_1", "property": "electric field gradients and quadrupole couplings", "method": {"name": "r²SCAN+rVV10", "program": "dft", "known_error": "In our tests on 74 crystals, none a known magnet or with a U, 83 quadrupole couplings lay typically 10% from the measured ones, but small ones can be far off, and in four salts with nearly degenerate d orbitals Fe's Mössbauer splittings were mostly 1.6 to 3 times too large."}, "notes": ["The gradients are for atoms at rest. Vzz is the tensor's principal value of largest size. A coupling is the size of eQVzz/h, for the isotope's tabulated quadrupole moment Q (Stone, IAEA, INDC(NDS)-0833, 2021). A site's number counts its element's sites in the structure's order.", "Spin–orbit coupling is left out, which can move the gradients at and beside In. In our tests it moved some heavy elements' by next to nothing, and Bi's in Bi₂Se₃ by over half.", "The gradients are those of the magnetic state, whose order, uneven filling of the orbitals or slight distortion can give a site a gradient or an asymmetry that the structure's symmetry forbids. Where it makes a site's atoms differ, the largest is given. An NQR line leaves out the hyperfine field of that order, which would split it.", "The remaining notes are on the crystal's structure and ground state.", "r²SCAN+rVV10 can choose the wrong magnetic order, or give one to a crystal that really has none."], "caution": "The crystal's structure or ground state is in some doubt; see the notes after the results.", "values": {"sites": {"In": {"Vzz_1e21_V_per_m2": 1.95, "asymmetry": 0.07, "isotope": "115In", "quadrupole_coupling_size_MHz": 36.4, "highest_NQR_line_MHz": 6.06}, "Al1": {"Vzz_1e21_V_per_m2": -1.72, "asymmetry": 0.03, "Vzz_axis": "towards a neighbouring Se", "isotope": "27Al", "quadrupole_coupling_size_MHz": 6.09, "highest_NQR_line_MHz": 1.83}, "Al2": {"Vzz_1e21_V_per_m2": -1.96, "asymmetry": 0.4, "Vzz_axis": "towards a neighbouring Se", "isotope": "27Al", "quadrupole_coupling_size_MHz": 6.93, "highest_NQR_line_MHz": 2.02}, "Se1": {"Vzz_1e21_V_per_m2": -14.9, "asymmetry": 0.14}, "Se2": {"Vzz_1e21_V_per_m2": -20.8, "asymmetry": 0.46}, "Se3": {"Vzz_1e21_V_per_m2": -11.8, "asymmetry": 0.24}, "Se4": {"Vzz_1e21_V_per_m2": -14.7, "asymmetry": 0.1}}}, "structure": {"cell": {"a": 15.577, "b": 6.63, "c": 6.303}, "sites": [["In", "2a", 0, 0.0666, 0], ["Al", "4b", 0.1243, 0.3424, 0.4841], ["Al", "4b", 0.2443, 0.8205, 0.4924], ["Se", "2a", 0, 0.1411, 0.5685], ["Se", "4b", 0.1184, 0.6717, 0.6112], ["Se", "4b", 0.1244, 0.3386, 0.0997], ["Se", "4b", 0.2468, 0.8302, 0.1048]], "relaxed_in": "r²SCAN+rVV10", "starting_structure": "a calculated one from the Alexandria database"}, "ground_state": {"method": "r²SCAN+rVV10", "program": "dft", "energy_above_hull_meV_per_atom": 82, "magnetic_order": "antiferromagnetic"}, "notes_on_the_results": {"notes": ["By Löwdin's projections, Al1's p orbital along the axis of Vzz holds 0.58 electrons, and the two across it 0.54 each on average; Al2's p orbital along the axis of Vzz holds 0.58 electrons, and the two across it 0.54 each on average. These counts move charge from anions to cations, so they compare only between sites with like neighbours, and to about 0.03 electron. In our tests an imbalance of under 0.2 electron followed the gradient poorly.", "The remaining notes are on the crystal's structure and ground state.", "Where a spin is spread over several atoms, as here, the gap in r²SCAN+rVV10 was typically about half of HSE06's in our tests."]}, "run_times": {"this_property": ["r²SCAN+rVV10 single point with electric field gradients (48 atoms, 32 k-points, spin-polarised): 2.1 min on 16 vCPUs (AMD EPYC).", "r²SCAN+rVV10 single point (48 atoms, 32 k-points, spin-polarised): 2.8 min on 16 vCPUs (AMD EPYC).", "Together these used 78 vCPU-minutes."]}}